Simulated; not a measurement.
{"material": "amorphous SiO₂/largely crystalline HfO₂ with an oxide layer of Tl", "family": "dipole layers between amorphous silica and largely crystalline hafnia", "design": {"dopant": "Tl", "codopant": null, "share": 50}, "added_cations_1e14_per_cm2": {"Tl": 7.26}, "method": "Learned potentials made this structure. NEP89 quenched the two films, and PET-MAD relaxed them, and then, with every mass set to 25 u, melted the middle of the stack at 5000 K, held it at 3200 K for 4.5 ps, cooled it to 1400 K in 9 ps and then to 100 K, and relaxed it. r²SCAN at 500 eV (PAW, Γ point, dipole correction) then relaxed it for up to 12 steps, towards 0.12 eV/Å. Atoms tagged 0 stayed where the potentials put them, and those tagged 2 moved as one body. The undoped stacks' and crystalline oxides' values were calculated beforehand in the DFT code, with the same PAW files. A threshold shift is the vacuum step of a blank, which is the same stack with a layer of HfO₂, less this stack's.", "check_against_measurements": "This method missed its check: for six elements, differences between mean shifts were 0.32 V off, where 0.25 was allowed and predicting no change gives 0.44. That supports a large change's direction, and not its size. The other quantities are unchecked. No measured shift was compared for Tl.", "limits": "There is no silicon channel, gate metal or fixed charge, and the layer was put at the interface by hand. The potentials have no explicit long-range electrostatics. PET-MAD's energies favour large dipoles more than r²SCAN's do, so it probably exaggerates differences between layers. The slab's free faces can set its gap. The melt's height is fixed by an assumed volume for each oxide, which the added thickness mostly repeats.", "note": "This is one small glass. Its step scatters from glass to glass by 0.6 to 1.2 V, depending on the layer, so only the mean of many is a prediction. A state's shares are as the DFT code divides it among the atoms, and another division would give other shares.", "zero_of_the_shifts": "The blank only adds HfO₂ to HfO₂, which should shift nothing, yet its vacuum step lies 0.26 ± 0.05 V from that of the stack with no layer, for an unknown cause. So the zero of these shifts is unsure by about that much, and those from the blank were mostly more negative than the measured ones.", "threshold_shift_of_all_cells_V": {"mean": -1.111, "standard_error": 0.082, "cells": 122, "mean_from_the_stack_with_no_layer": -0.859}, "r2SCAN": {"vacuum_step_hafnia_less_silica_eV": 0.027, "slab_gap_eV": 3.069, "highest_filled_state_shares": {"O": 0.61, "Si": 0.0, "Hf": 0.04, "Tl": 0.35}, "lowest_empty_state_shares": {"O": 0.27, "Si": 0.01, "Hf": 0.03, "Tl": 0.69}, "threshold_shift_V": -0.481, "largest_force_left_eV_per_angstrom": 0.053, "dopants": {"Tl": {"effective_coordination_number": 3.74, "oxygen_bond_angstrom": 2.631, "share_of_its_oxygens_on_Si": 0.35, "share_of_its_oxygens_on_Hf": 0.7}}, "Si_O_Si_bridges": 46, "oxygens_on_one_Si": 4, "O_O_bonds": 0}, "structure_from_the_learned_potentials": {"cell_angstrom": [10.5, 10.5, 29.0], "elements": "O O Si Si Si O O O Si O O Si O O Si O Si O Si Si O O O O O Si O Si O O O O Si O Si Si O O Si O O O O Si O O O O O O Si O O Si O O O O O O Si O Si O Si Si O O O Si Si O O O O O O O Hf O O Hf O Hf O Hf Hf O Hf O Hf Hf O O Hf O O O Hf O O O O O O Hf O O Hf O O Hf O O Hf O Hf O Hf O Hf Hf Hf O Hf O Hf O O O Hf O O O O O O O O O Hf O O Hf Tl Tl O O O Tl O Tl Tl Tl Tl Tl", "tags": "111000111001100110111010000111100000001000100111101011110011111010111000221111211121221112211211222122211221112111112111122122111212121122111112111111111111", "positions_angstrom": [[5.31, 9.863, 11.102], [9.592, 0.835, 10.612], [0.89, 6.508, 10.954], [5.177, 0.056, 6.87], [10.236, 8.836, 7.256], [8.065, 0.122, 8.569], [5.686, 2.672, 12.508], [1.884, 10.335, 10.497], [6.608, 2.799, 11.178], [1.141, 4.42, 7.649], [4.697, 5.555, 5.689], [1.611, 3.426, 11.621], [8.85, 1.138, 13.194], [2.021, 5.082, 5.284], [1.091, 3.98, 6.083], [1.763, 7.766, 11.469], [4.827, 9.416, 12.593], [6.965, 6.523, 6.832], [9.094, 10.082, 9.701], [4.89, 4.941, 9.489], [1.094, 6.373, 9.359], [5.476, 10.496, 8.433], [8.085, 6.79, 9.231], [4.266, 1.364, 6.47], [8.49, 2.088, 6.84], [3.159, 6.142, 5.815], [2.283, 10.496, 5.499], [5.314, 0.496, 9.946], [3.027, 3.375, 12.473], [1.731, 2.557, 10.239], [5.071, 6.385, 10.243], [9.384, 10.019, 6.46], [2.674, 8.983, 6.013], [4.204, 9.258, 6.59], [2.622, 1.268, 6.483], [8.585, 3.684, 6.496], [8.774, 4.814, 7.676], [2.877, 6.382, 7.402], [2.378, 1.162, 9.675], [6.706, 0.15, 6.263], [2.934, 7.616, 5.131], [1.292, 8.655, 6.844], [0.641, 9.729, 12.873], [8.154, 0.487, 6.991], [1.854, 2.555, 5.904], [8.404, 8.953, 10.695], [3.266, 4.743, 9.359], [5.508, 10.068, 13.896], [5.828, 3.966, 10.373], [9.471, 7.399, 7.063], [4.558, 3.712, 13.064], [7.084, 4.106, 5.905], [7.241, 6.708, 11.708], [9.366, 1.88, 11.886], [6.551, 1.454, 10.309], [5.075, 7.796, 12.587], [10.009, 3.853, 5.65], [5.543, 4.683, 8.053], [3.215, 9.613, 12.681], [9.804, 6.762, 11.291], [8.378, 7.316, 10.71], [5.05, 5.243, 12.641], [1.804, 9.391, 11.861], [2.164, 1.002, 8.042], [5.605, 6.51, 11.778], [2.068, 5.464, 8.465], [0.245, 2.756, 12.258], [3.95, 1.358, 9.999], [8.204, 3.019, 11.461], [8.352, 6.4, 7.695], [6.032, 5.204, 6.579], [10.206, 9.215, 8.836], [9.096, 3.274, 22.224], [1.591, 10.134, 21.606], [7.318, 9.251, 20.006], [3.902, 4.866, 16.722], [7.126, 9.776, 16.872], [2.165, 10.404, 18.443], [3.033, 8.534, 22.054], [10.096, 6.138, 18.073], [4.33, 1.488, 20.232], [8.531, 8.95, 18.06], [9.675, 8.618, 23.869], [5.544, 3.617, 20.789], [1.621, 1.539, 23.531], [2.802, 1.498, 21.868], [3.206, 8.644, 18.062], [4.606, 5.558, 20.772], [5.65, 0.125, 15.87], [3.85, 3.316, 22.02], [8.408, 1.355, 22.02], [0.507, 3.388, 19.695], [7.516, 7.067, 18.481], [6.532, 4.69, 22.765], [5.609, 10.456, 20.946], [9.706, 1.694, 20.375], [9.487, 6.968, 21.983], [6.934, 7.681, 23.796], [5.658, 6.554, 22.844], [6.602, 1.951, 15.727], [9.602, 10.109, 21.729], [1.226, 3.49, 21.731], [1.702, 8.586, 23.684], [6.616, 1.905, 21.205], [10.289, 8.512, 19.438], [0.348, 6.86, 23.444], [1.445, 6.75, 21.746], [7.328, 4.46, 20.165], [5.973, 7.679, 19.747], [4.83, 3.61, 18.828], [1.614, 4.965, 23.754], [0.322, 0.005, 19.844], [0.701, 5.993, 15.013], [2.03, 3.241, 18.192], [5.399, 3.421, 16.531], [4.858, 9.436, 19.303], [8.441, 5.178, 21.985], [4.384, 9.261, 16.552], [3.202, 1.653, 18.564], [1.283, 5.041, 11.56], [0.766, 6.776, 19.768], [2.745, 5.11, 22.045], [0.233, 3.322, 23.425], [1.885, 8.558, 16.336], [8.104, 8.477, 22.391], [9.617, 1.357, 23.712], [0.513, 7.145, 16.558], [9.88, 5.114, 20.326], [4.658, 6.985, 18.347], [7.101, 10.271, 22.388], [3.582, 5.283, 18.621], [9.638, 5.148, 23.765], [4.581, 3.608, 14.646], [5.118, 8.326, 21.607], [7.122, 6.863, 21.351], [9.579, 3.448, 18.262], [3.663, 6.701, 23.106], [4.029, 10.458, 22.292], [4.376, 1.578, 16.91], [2.042, 6.749, 18.06], [8.394, 5.06, 18.527], [2.578, 8.114, 20.113], [1.706, 1.662, 20.122], [0.409, 10.207, 23.318], [9.2, 5.484, 13.84], [1.827, 3.659, 15.61], [7.04, 4.514, 17.076], [9.386, 8.232, 16.417], [2.057, 5.021, 20.006], [1.499, 0.106, 15.145], [9.609, 0.139, 18.231], [8.898, 2.377, 15.299], [8.847, 9.277, 13.594], [3.178, 6.92, 14.59], [6.247, 6.997, 16.132], [7.766, 1.734, 18.484]]}, "structure_after_r2SCAN": {"cell_angstrom": [10.5, 10.5, 29.0], "elements": "O O Si Si Si O O O Si O O Si O O Si O Si O Si Si O O O O O Si O Si O O O O Si O Si Si O O Si O O O O Si O O O O O O Si O O Si O O O O O O Si O Si O Si Si O O O Si Si O O O O O O O Hf O O Hf O Hf O Hf Hf O Hf O Hf Hf O O Hf O O O Hf O O O O O O Hf O O Hf O O Hf O O Hf O Hf O Hf O Hf Hf Hf O Hf O Hf O O O Hf O O O O O O O O O Hf O O Hf Tl Tl O O O Tl O Tl Tl Tl Tl Tl", "tags": "111000111001100110111010000111100000001000100111101011110011111010111000221111211121221112211211222122211221112111112111122122111212121122111112111111111111", "positions_angstrom": [[5.162, 9.791, 11.054], [9.543, 0.832, 10.608], [0.786, 6.475, 10.912], [5.177, 0.056, 6.87], [10.236, 8.836, 7.256], [8.065, 0.122, 8.569], [5.622, 2.706, 12.543], [1.798, 10.318, 10.434], [6.547, 2.77, 11.208], [1.141, 4.42, 7.649], [4.697, 5.555, 5.689], [1.516, 3.405, 11.552], [8.768, 1.126, 13.198], [2.021, 5.082, 5.284], [1.091, 3.98, 6.083], [1.661, 7.735, 11.413], [4.632, 9.382, 12.542], [6.965, 6.523, 6.832], [9.081, 10.073, 9.702], [4.865, 4.91, 9.48], [1.052, 6.361, 9.322], [5.476, 10.496, 8.433], [8.028, 6.788, 9.212], [4.266, 1.364, 6.47], [8.49, 2.088, 6.84], [3.159, 6.142, 5.815], [2.283, 10.496, 5.499], [5.243, 0.468, 9.952], [2.96, 3.35, 12.324], [1.635, 2.544, 10.168], [5.023, 6.372, 10.193], [9.384, 10.019, 6.46], [2.674, 8.983, 6.013], [4.204, 9.258, 6.59], [2.622, 1.268, 6.483], [8.585, 3.684, 6.496], [8.774, 4.814, 7.676], [2.877, 6.382, 7.402], [2.322, 1.155, 9.666], [6.706, 0.15, 6.263], [2.934, 7.616, 5.131], [1.292, 8.655, 6.844], [0.428, 9.668, 12.729], [8.154, 0.487, 6.991], [1.854, 2.555, 5.904], [8.355, 8.948, 10.662], [3.242, 4.71, 9.342], [5.276, 10.07, 13.836], [5.781, 3.913, 10.354], [9.471, 7.399, 7.063], [4.429, 3.732, 12.991], [7.084, 4.106, 5.905], [7.13, 6.76, 11.677], [9.302, 1.854, 11.895], [6.482, 1.391, 10.392], [4.897, 7.772, 12.556], [10.009, 3.853, 5.65], [5.543, 4.683, 8.053], [3.029, 9.604, 12.627], [9.706, 6.717, 11.252], [8.303, 7.318, 10.69], [4.964, 5.24, 12.572], [1.645, 9.362, 11.78], [2.164, 1.002, 8.042], [5.496, 6.527, 11.742], [2.068, 5.464, 8.465], [0.186, 2.72, 12.226], [3.894, 1.351, 10.0], [8.142, 3.003, 11.465], [8.352, 6.4, 7.695], [6.032, 5.204, 6.579], [10.206, 9.215, 8.836], [8.389, 3.265, 22.05], [0.883, 10.126, 21.431], [6.628, 9.22, 19.867], [3.248, 4.828, 16.562], [6.454, 9.702, 16.815], [1.498, 10.39, 18.259], [2.325, 8.526, 21.88], [9.447, 6.113, 17.894], [3.622, 1.464, 20.06], [7.901, 8.88, 17.936], [8.967, 8.61, 23.695], [4.86, 3.616, 20.656], [0.914, 1.531, 23.356], [2.094, 1.49, 21.693], [2.548, 8.641, 17.882], [3.914, 5.567, 20.6], [5.076, 0.113, 15.796], [3.143, 3.308, 21.846], [7.7, 1.347, 21.846], [-0.176, 3.378, 19.512], [6.844, 7.038, 18.347], [5.824, 4.682, 22.591], [4.905, 10.443, 20.783], [9.029, 1.692, 20.207], [8.78, 6.96, 21.809], [6.226, 7.673, 23.621], [4.951, 6.546, 22.67], [6.059, 1.917, 15.745], [8.894, 10.101, 21.555], [0.518, 3.482, 21.557], [0.994, 8.578, 23.51], [5.89, 1.907, 21.082], [9.614, 8.496, 19.296], [-0.36, 6.852, 23.27], [0.737, 6.742, 21.571], [6.64, 4.443, 20.005], [5.282, 7.662, 19.584], [4.152, 3.606, 18.681], [0.906, 4.957, 23.579], [-0.362, 0.003, 19.678], [0.124, 5.985, 14.824], [1.349, 3.234, 17.998], [4.81, 3.407, 16.483], [4.177, 9.422, 19.117], [7.733, 5.17, 21.811], [3.71, 9.281, 16.344], [2.518, 1.644, 18.388], [1.19, 5.014, 11.499], [0.091, 6.763, 19.595], [2.037, 5.102, 21.871], [-0.475, 3.314, 23.251], [1.244, 8.526, 16.13], [7.396, 8.469, 22.216], [8.909, 1.349, 23.538], [-0.12, 7.117, 16.381], [9.192, 5.107, 20.154], [3.988, 6.976, 18.154], [6.393, 10.263, 22.214], [2.9, 5.281, 18.451], [8.93, 5.14, 23.591], [4.273, 3.684, 14.557], [4.41, 8.318, 21.433], [6.411, 6.846, 21.185], [8.889, 3.422, 18.091], [2.955, 6.693, 22.931], [3.321, 10.45, 22.118], [3.74, 1.569, 16.77], [1.38, 6.745, 17.882], [7.738, 5.059, 18.395], [1.892, 8.099, 19.935], [1.019, 1.663, 19.935], [-0.299, 10.199, 23.144], [8.59, 5.37, 13.824], [1.315, 3.647, 15.392], [6.416, 4.528, 16.945], [8.733, 8.179, 16.265], [1.366, 5.009, 19.822], [1.254, 0.127, 14.958], [8.92, 0.115, 18.076], [8.321, 2.444, 15.29], [8.56, 9.283, 13.54], [2.574, 6.912, 14.425], [5.594, 6.988, 15.956], [7.087, 1.682, 18.401]]}, "run_times": ["melt and quench of 2 cells with the learned potential PET-MAD, 64 runs (156 atoms): 1,839 to 5,260 s each on 4 vCPUs (AMD EPYC, Intel Xeon).", "r²SCAN relaxation, 122 runs (156 atoms): 89 to 1,435 s each on 16 vCPUs (AMD EPYC, Intel Xeon).", "HSE06 single point, 4 runs (156 atoms): 441 to 870 s each on 16 vCPUs (AMD EPYC, Intel Xeon)."]}